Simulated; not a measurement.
{"formula": "SrAl2O4", "space_group": "P2_1", "property": "relaxed structure and ground state", "method": {"name": "rev-vdW-DF2", "program": "VASP 6.6.1", "in_general": "The crystal is relaxed with density functional theory in VASP, a plane-wave PAW code, using rev-vdW-DF2, a nonlocal van der Waals functional, with spin. DFT starts from a learned potential's guess (PET-MAD or PET-OMat) where that lies near the starting structure, and from the starting structure too where the guess goes far. A few collinear magnetic orders are tried wherever a moment survives, and the relaxation keeps the starting symmetry unless such an order lowers it. All this is at 0 K, for perfectly ordered crystals, without zero-point energy, spin–orbit coupling or a Hubbard U. VASP gives the energies, forces and stresses, and our own optimiser moves the atoms and the cell, with the stress corrected for the finite cutoff."}, "values": {"volume_Å3_per_atom": 13.8, "density_g_per_cm3": 3.53, "formation_energy_eV_per_atom": -3.227, "band_gap_eV": 4.19, "least_direct_gap_eV": 4.26, "magnetic_order": "none"}, "structure": {"cell": {"a": 5.193, "b": 8.833, "c": 8.44, "beta": 93.59}, "sites": [["Sr", "2a", 0.198, 0, 0.0317], ["Sr", "2a", 0.2518, 0.9923, 0.4899], ["Al", "2a", 0.1969, 0.3231, 0.3211], ["Al", "2a", 0.2218, 0.3254, 0.7098], ["Al", "2a", 0.271, 0.655, 0.2003], ["Al", "2a", 0.2906, 0.6629, 0.8095], ["O", "2a", 0.0618, 0.2013, 0.8341], ["O", "2a", 0.1027, 0.8304, 0.7932], ["O", "2a", 0.1001, 0.511, 0.7311], ["O", "2a", 0.1132, 0.2723, 0.5147], ["O", "2a", 0.3407, 0.5038, 0.3322], ["O", "2a", 0.3577, 0.6037, 0.0085], ["O", "2a", 0.4052, 0.1765, 0.269], ["O", "2a", 0.4365, 0.8233, 0.2642]], "relaxed_in": "rev-vdW-DF2", "starting_structure": "a measured one from the Crystallography Open Database", "before_relaxation": {"space_group": "P2_1", "cell": {"a": 5.163, "b": 8.816, "c": 8.447, "beta": 93.42}, "sites": [["Sr", "2a", 0.202, 0, 0.0292], ["Sr", "2a", 0.2507, 0.9929, 0.4905], ["Al", "2a", 0.2025, 0.3222, 0.3191], ["Al", "2a", 0.2236, 0.3244, 0.7087], ["Al", "2a", 0.2713, 0.6535, 0.2003], ["Al", "2a", 0.2842, 0.6615, 0.8105], ["O", "2a", 0.064, 0.1959, 0.826], ["O", "2a", 0.094, 0.8239, 0.794], ["O", "2a", 0.102, 0.5089, 0.735], ["O", "2a", 0.124, 0.2739, 0.513], ["O", "2a", 0.345, 0.4999, 0.327], ["O", "2a", 0.349, 0.6049, 0.01], ["O", "2a", 0.411, 0.1769, 0.264], ["O", "2a", 0.436, 0.8189, 0.265]]}}, "measured": ["Measured at an unlisted temperature: a = 5.163 Å, b = 8.816 Å, c = 8.447 Å and β = 93.42° (Zeitschrift für anorganische und allgemeine Chemie, 1981; COD 2002284). The relaxed volume is 0.7% larger. In the measured cell, the relaxed fractional coordinates put every atom within 0.08 Å of its measured place."], "notes_on_the_results": {"notes": ["Relaxed SrAl₂O₄: space group P2_1, 28 atoms in the primitive cell, 13.80 Å³ per atom, 3.53 g/cm³", "Neighbours: Sr1 has 8 O at 2.51 to 3.20 Å [2 more O at 3.61 to 3.66 Å]. Sr2 has 7 O (6 at 2.52 to 2.71 and 1 at 3.07 Å) [1 more O at 3.51 Å]. Al1, Al2, Al3 and Al4 have 4 O at 1.76 to 1.78 Å [AlO₄ tetrahedron, angles 102 to 116°]. O1, O2 and O6 have 2 Al at 1.76 to 1.78 Å (118 to 138° apart) and 2 Sr (1 at 2.51 to 2.53 and 1 at 3.03 to 3.20 Å). O3, O4, O7 and O8 have 2 Al at 1.76 to 1.78 Å (120 to 137° apart) and 2 Sr at 2.53 to 2.74 Å. O5 has 2 Al at 1.76 Å (126° apart) and 1 Sr at 2.52 Å. The shortest Al–Al distance is 3.05 Å, Sr–Al 3.24 Å and Sr–Sr 3.86 Å.", "Formation energy: −3.227 eV per atom, from fcc Sr (space group Fm-3m), fcc Al (space group Fm-3m) and O₂ molecules.", "Magnetism: no moments survive from a start with parallel spins.", "Band gap (rev-vdW-DF2): 4.19 eV, indirect, from the zone-boundary point k = (0.5, 0, 0) to Γ. The least direct gap is 4.26 eV, at Γ. Here k is in the reciprocal axes of the conventional cell."]}, "run_times": {"this_calculation": ["The learned potential PET-MAD, first guess at the structure, which DFT may not use (28 atoms): 14 s on 4 vCPUs (Intel Xeon).", "VASP, rev-vdW-DF2 single point, 2 runs (28 atoms): 2.9 min (54 k-points) and 3.1 min (12 k-points, spin-polarised, light settings) on 32 vCPUs (AMD EPYC).", "The learned potential PET-OMat, finite-difference Hessian to precondition DFT's relaxation (28 atoms): 18 s on 4 vCPUs (AMD EPYC).", "VASP, rev-vdW-DF2 relaxation (28 atoms, 12 k-points, 3 steps): 4.3 min on 32 vCPUs (AMD EPYC).", "VASP, rev-vdW-DF2 single point with band energies (28 atoms, 24 k-points, bands at 97 k-points): 8.3 min on 32 vCPUs (AMD EPYC).", "Together these used 10 vCPU-hours."]}}